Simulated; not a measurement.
{"formula": "BiO(IO3)", "space_group": "Pca2_1", "property": "orbital make-up of the electronic states", "method": {"name": "r²SCAN+rVV10, with Löwdin's projections of the states", "program": "our DFT code", "known_error": "In our tests on 61 crystals, our DFT code and VASP agreed within 0.05 eV on a centre and 1 point on a share nine times in ten, but another choice of orbitals often changes a share by 10 to 60% of itself, and typically moves a centre by 0.1 eV, or by 0.3 for an early metal's d and 0.7 for a metal's p."}, "notes": ["Our DFT code projects the states on free atoms' orbitals, made orthogonal by Löwdin's method, and our own script averages over energy, so counts and shares are approximate.", "A shell's centre is the mean energy of the middle 80% of its filled states, over all its element's atoms, and its marks are the means around their 10% and 90% points. Its count includes its share of the bonds, so a formally empty shell has one too.", "What a shell has below the lowest energy that is counted, as in the 2s bands of N, O and F, is left out, so its count can be short.", "Energies are from the valence-band top, and states are counted down to −12 eV, or −17 for Bi 6s. A shell may have gaps between its marks, so its centre is a mean and needn't be a level. Weight in a distant band can pull a mark far out, and the centre too.", "The shares of the highest filled and the lowest empty state are means over any states that are degenerate with them. Those within 0.3 eV can differ, since a flatter band nearby can outweigh that state.", "The rest of the states lies in shells that aren't named, such as most elements' outer s, or in no orbital, as between the atoms.", "These states are calculated without spin–orbit coupling, which would split Bi 6p and I 5p.", "The remaining notes are on the crystal's structure and ground state.", "Without spin–orbit coupling, a wide gap in r²SCAN+rVV10 of an oxide of Bi is typically within about 10% of the measured edge of absorption.", "With spin–orbit coupling a gap in r²SCAN+rVV10 is usually too narrow, so it needn't be nearer the real one than the gap without."], "values": {"filled_shells": {"Bi 6s": {"electrons_per_atom": 1.8, "centre_eV": -7.89, "lower_mark_eV": -9.9, "upper_mark_eV": -0.5}, "Bi 6p": {"electrons_per_atom": 1.3, "centre_eV": -3.52, "lower_mark_eV": -5.7, "upper_mark_eV": -1.4}, "I 5p": {"electrons_per_atom": 2.2, "centre_eV": -5.41, "lower_mark_eV": -7.5, "upper_mark_eV": -2.1}, "O 2p": {"electrons_per_atom": 4.9, "centre_eV": -2.61, "lower_mark_eV": -6.2, "upper_mark_eV": -0.7}}, "shares_within_0.3_eV_of_the_valence_band_top_percent": {"O 2p": 75, "Bi 6s": 13, "I 5p": 3, "Bi 6p": 3, "the rest": 6}, "shares_within_0.3_eV_of_the_conduction_band_bottom_percent": {"I 5p": 36, "Bi 6p": 33, "O 2p": 12, "Bi 6s": 1, "the rest": 17}, "shares_of_the_highest_filled_state_percent": {"O 2p": 78, "Bi 6s": 12, "I 5p": 3, "Bi 6p": 2, "the rest": 5}, "shares_of_the_lowest_empty_state_percent": {"I 5p": 37, "Bi 6p": 35, "O 2p": 9, "the rest": 19}}, "structure": {"cell": {"a": 5.621, "b": 11.016, "c": 5.702}, "sites": [["Bi", "4a", 0.016, 0.1102, 0], ["I", "4a", 0.0021, 0.368, 0.4776], ["O", "4a", 0.1177, 0.2189, 0.3859], ["O", "4a", 0.1531, 0.7017, 0.227], ["O", "4a", 0.2398, 0.001, 0.7359], ["O", "4a", 0.2418, 0.4315, 0.1342]], "relaxed_in": "r²SCAN+rVV10", "starting_structure": "a measured one from the Crystallography Open Database"}, "ground_state": {"method": "r²SCAN+rVV10", "program": "our DFT code", "energy_above_hull_meV_per_atom": 0, "magnetic_order": "none"}, "run_times": {"this_property": ["Our DFT code, r²SCAN+rVV10 single point with density of states (24 atoms, 75 k-points, 500-point k-mesh for the density of states): 64 s on 16 vCPUs (AMD EPYC)."]}}